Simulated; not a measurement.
{"formula": "NaCuHfTe2S", "space_group": "Cmcm", "property": "orbital make-up of the electronic states", "method": {"name": "r²SCAN, with Löwdin's projections of the states", "program": "our DFT code", "known_error": "In our tests on 61 crystals, our DFT code and VASP agreed within 0.05 eV on a centre and 1 point on a share nine times in ten, but another choice of orbitals often changes a share by 10 to 60% of itself, and typically moves a centre by 0.1 eV, or by 0.3 for an early metal's d and 0.7 for a metal's p."}, "notes": ["Our DFT code projects the states on free atoms' orbitals, made orthogonal by Löwdin's method, and our own script averages over energy, so counts and shares are approximate.", "A shell's centre is the mean energy of the middle 80% of its filled states, over all its element's atoms, and its marks are the means around their 10% and 90% points. Its count includes its share of the bonds, so a formally empty shell has one too.", "Energies are from the valence-band top, and states are counted down to −12 eV, or −17 for Hf 5d, Te 5s, Te 5p and S 3p. A shell may have gaps between its marks, so its centre is a mean and needn't be a level. Weight in a distant band can pull a mark far out, and the centre too.", "The shares of the highest filled and the lowest empty state are means over any states that are degenerate with them. Those within 0.3 eV can differ, since a flatter band nearby can outweigh that state.", "The rest of the states lies in shells that aren't named, such as most elements' outer s, or in no orbital, as between the atoms. Most metals' empty p shells aren't projected on, so their neighbours' counts and shares take in part of that weight.", "These states are calculated without spin–orbit coupling, which would split Hf 5d and Te 5p, and could mix or swap the make-up of the band edges.", "The remaining notes are on the crystal's structure and ground state.", "r²SCAN puts Cu's and Ag's filled d levels too high, so such a compound's gap is typically 0.6 to 1.1 eV too narrow, and can close."], "values": {"filled_shells": {"Cu 3d": {"electrons_per_atom": 9.7, "centre_eV": -2.88, "lower_mark_eV": -4.3, "upper_mark_eV": -1.5}, "Hf 5d": {"electrons_per_atom": 2.8, "centre_eV": null, "lower_mark_eV": null, "upper_mark_eV": -1.5}, "Te 5s": {"electrons_per_atom": 1.8, "centre_eV": -11.52, "lower_mark_eV": -12.0, "upper_mark_eV": -8.3}, "Te 5p": {"electrons_per_atom": 4.6, "centre_eV": -2.98, "lower_mark_eV": -5.0, "upper_mark_eV": -1.1}, "S 3p": {"electrons_per_atom": 4.9, "centre_eV": -4.33, "lower_mark_eV": -5.9, "upper_mark_eV": -1.4}}, "shares_within_0.3_eV_of_the_valence_band_top_percent": {"Te 5p": 58, "Cu 3d": 18, "S 3p": 16, "Hf 5d": 6, "the rest": 2}, "shares_within_0.3_eV_of_the_conduction_band_bottom_percent": {"Hf 5d": 71, "Te 5p": 14, "Cu 3d": 3, "S 3p": 2, "Te 5s": 1, "the rest": 9}, "shares_of_the_highest_filled_state_percent": {"Te 5p": 63, "S 3p": 19, "Cu 3d": 17, "the rest": 1}, "shares_of_the_lowest_empty_state_percent": {"Hf 5d": 77, "Te 5p": 6, "Cu 3d": 3, "S 3p": 1, "the rest": 13}}, "structure": {"cell": {"a": 3.965, "b": 14.624, "c": 10.033}, "sites": [["Na", "4c", 0, 0.2832, 0.25], ["Cu", "4c", 0, 0.527, 0.25], ["Hf", "4a", 0, 0, 0], ["Te", "8f", 0, 0.3606, 0.5514], ["S", "4c", 0, 0.9442, 0.25]], "relaxed_in": "r²SCAN", "starting_structure": "a calculated one from the Open Quantum Materials Database"}, "ground_state": {"method": "r²SCAN", "program": "our DFT code", "energy_above_hull_meV_per_atom": 57, "magnetic_order": "none"}, "notes_on_the_results": {"notes": ["Part of Hf 5d lies far down, among the s bands, which pull its lower mark down to −9.7 eV, and can pull its centre too, which comes out at −3.79 eV, so neither is given as a value."]}, "run_times": {"this_property": ["Our DFT code, r²SCAN single point with density of states (12 atoms, 324 k-points, 1,350-point k-mesh for the density of states): 96 s on 16 vCPUs (Intel Xeon)."]}}